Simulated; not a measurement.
{"formula": "Sc(OH)I2·5H2O", "space_group": "P-1", "property": "electric field gradients and quadrupole couplings", "method": {"name": "r²SCAN+rVV10", "program": "dft", "known_error": "In our tests on 74 crystals, 83 quadrupole couplings of various elements lay typically 10% from the measured ones, and within 25% four times in five, though small ones can be far off."}, "notes": ["The gradients are for atoms at rest. Vzz is the tensor's principal value of largest size. A coupling is the size of eQVzz/h, for the isotope's tabulated quadrupole moment Q (Stone, IAEA, INDC(NDS)-0833, 2021). A site's number counts its element's sites in the structure's order.", "Spin–orbit coupling is left out, which can move the gradients at and beside I. In our tests it moved some heavy elements' by next to nothing, and Bi's in Bi₂Se₃ by over half.", "Our tests had no ²H. Where water or a CH₃, NH₃ or NH₄ group turns, a measured coupling is an average, and can be far smaller.", "The remaining notes are on the crystal's structure and ground state.", "In a crystal of molecules, the gap in r²SCAN+rVV10 was typically 35 to 45% narrower than by G₀W₀ in our tests.", "With spin–orbit coupling a gap in r²SCAN+rVV10 is usually too narrow, so it needn't be nearer the real one than the gap without."], "caution": "Some of these results are doubtful; see the notes after them.", "values": {"sites": {"Sc": {"Vzz_1e21_V_per_m2": 3.12, "asymmetry": 0.3, "isotope": "45Sc", "quadrupole_coupling_size_MHz": 16.6, "highest_NQR_line_MHz": 3.52}, "O1": {"Vzz_1e21_V_per_m2": 10.8, "asymmetry": 0.24, "isotope": "17O", "quadrupole_coupling_size_MHz": 6.7, "highest_NQR_line_MHz": 1.99}, "O2": {"Vzz_1e21_V_per_m2": -14.6, "asymmetry": 0.68, "isotope": "17O", "quadrupole_coupling_size_MHz": 9.02, "highest_NQR_line_MHz": 2.52}, "O3": {"Vzz_1e21_V_per_m2": -14.8, "asymmetry": 0.67, "isotope": "17O", "quadrupole_coupling_size_MHz": 9.16, "highest_NQR_line_MHz": 2.56}, "O4": {"Vzz_1e21_V_per_m2": -14.9, "asymmetry": 0.67, "isotope": "17O", "quadrupole_coupling_size_MHz": 9.2, "highest_NQR_line_MHz": 2.57}, "O5": {"Vzz_1e21_V_per_m2": -15.4, "asymmetry": 0.66, "isotope": "17O", "quadrupole_coupling_size_MHz": 9.51, "highest_NQR_line_MHz": 2.66}, "O6": {"Vzz_1e21_V_per_m2": -14.9, "asymmetry": 0.66, "isotope": "17O", "quadrupole_coupling_size_MHz": 9.22, "highest_NQR_line_MHz": 2.58}, "H1": {"Vzz_1e21_V_per_m2": 3.91, "asymmetry": 0.03, "isotope": "2H", "quadrupole_coupling_size_MHz": 0.27, "highest_NQR_line_MHz": 0.205}, "H2": {"Vzz_1e21_V_per_m2": 3.51, "asymmetry": 0.14, "isotope": "2H", "quadrupole_coupling_size_MHz": 0.243, "highest_NQR_line_MHz": 0.191}, "H3": {"Vzz_1e21_V_per_m2": 3.86, "asymmetry": 0.13, "isotope": "2H", "quadrupole_coupling_size_MHz": 0.267, "highest_NQR_line_MHz": 0.208}, "H4": {"Vzz_1e21_V_per_m2": 3.58, "asymmetry": 0.14, "isotope": "2H", "quadrupole_coupling_size_MHz": 0.248, "highest_NQR_line_MHz": 0.195}, "H5": {"Vzz_1e21_V_per_m2": 3.66, "asymmetry": 0.13, "isotope": "2H", "quadrupole_coupling_size_MHz": 0.253, "highest_NQR_line_MHz": 0.198}, "H6": {"Vzz_1e21_V_per_m2": 3.68, "asymmetry": 0.14, "isotope": "2H", "quadrupole_coupling_size_MHz": 0.254, "highest_NQR_line_MHz": 0.199}, "H7": {"Vzz_1e21_V_per_m2": 3.86, "asymmetry": 0.13, "isotope": "2H", "quadrupole_coupling_size_MHz": 0.267, "highest_NQR_line_MHz": 0.209}, "H8": {"Vzz_1e21_V_per_m2": 3.68, "asymmetry": 0.15, "isotope": "2H", "quadrupole_coupling_size_MHz": 0.254, "highest_NQR_line_MHz": 0.2}, "H9": {"Vzz_1e21_V_per_m2": 3.71, "asymmetry": 0.14, "isotope": "2H", "quadrupole_coupling_size_MHz": 0.257, "highest_NQR_line_MHz": 0.202}, "H10": {"Vzz_1e21_V_per_m2": 3.61, "asymmetry": 0.14, "isotope": "2H", "quadrupole_coupling_size_MHz": 0.249, "highest_NQR_line_MHz": 0.196}, "H11": {"Vzz_1e21_V_per_m2": 3.83, "asymmetry": 0.13, "isotope": "2H", "quadrupole_coupling_size_MHz": 0.265, "highest_NQR_line_MHz": 0.207}, "I1": {"Vzz_1e21_V_per_m2": -10.8, "asymmetry": 0.9, "Vzz_axis": "at 55° to the line to its nearest atom, an H", "isotope": "127I", "quadrupole_coupling_size_MHz": 179, "highest_NQR_line_MHz": 48.1}, "I2": {"Vzz_1e21_V_per_m2": -3.17, "asymmetry": 0.89, "Vzz_axis": "at 36° to the line to its nearest atom, an H", "isotope": "127I", "quadrupole_coupling_size_MHz": 52.8, "highest_NQR_line_MHz": 14.2}}}, "structure": {"cell": {"a": 7.752, "b": 8.583, "c": 8.92, "alpha": 73.9, "beta": 65.57, "gamma": 76.67}, "sites": [["Sc", "2i", 0.0402, 0.1573, 0.3312], ["O", "2i", 0.0709, 0.9044, 0.4104], ["O", "2i", 0.0444, 0.92, 0.839], ["O", "2i", 0.1055, 0.3518, 0.097], ["O", "2i", 0.1221, 0.3512, 0.3972], ["O", "2i", 0.2376, 0.6862, 0.6312], ["O", "2i", 0.3458, 0.0935, 0.2079], ["H", "2i", 0.1329, 0.8296, 0.3331], ["H", "2i", 0.1185, 0.8452, 0.9029], ["H", "2i", 0.089, 0.0259, 0.8079], ["H", "2i", 0.1584, 0.4518, 0.0786], ["H", "2i", 0.1631, 0.3178, 0.9887], ["H", "2i", 0.1649, 0.3228, 0.4915], ["H", "2i", 0.2485, 0.5682, 0.6728], ["H", "2i", 0.1865, 0.4439, 0.3191], ["H", "2i", 0.3524, 0.7064, 0.5303], ["H", "2i", 0.4379, 0.1673, 0.1274], ["H", "2i", 0.4193, 0.9886, 0.2346], ["I", "2i", 0.2927, 0.687, 0.0867], ["I", "2i", 0.326, 0.2486, 0.7003]], "relaxed_in": "r²SCAN+rVV10", "starting_structure": "a calculated one from the Materials Project"}, "ground_state": {"method": "r²SCAN+rVV10", "program": "dft", "energy_above_hull_meV_per_atom": 0, "magnetic_order": "none"}, "notes_on_the_results": {"notes": ["By Löwdin's projections, I1's p orbital along the axis of Vzz holds 1.90 electrons, and the two across it 1.84 each on average; I2's p orbital along the axis of Vzz holds 1.87 electrons, and the two across it 1.85 each on average. These counts move charge from anions to cations, so they compare only between sites with like neighbours, and to about 0.03 electron. In our tests an imbalance of under 0.2 electron followed the gradient poorly.", "Where the asymmetry is near 1, Vzz's sign and axis say little.", "The remaining notes are on the crystal's structure and ground state.", "The crystal's relaxation moved far from the starting structure."]}, "run_times": {"this_property": ["r²SCAN+rVV10 single point with electric field gradients (40 atoms, 80 k-points): 21 s on 16 vCPUs (AMD EPYC).", "r²SCAN+rVV10 single point (40 atoms, 80 k-points): 35 s on 16 vCPUs (AMD EPYC).", "Together these used 15 vCPU-minutes."]}}